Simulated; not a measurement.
{"formula": "MgS2O7", "space_group": "P-1", "property": "point defect", "of": {"defect": "Ni on Mg's site", "site": ["Mg", "1h", 0.5, 0.5, 0.5]}, "method": {"name": "r²SCAN supercell at one k-point, searched from several starting structures in PBEsol, corrected for its size, and set against HSE06's band edges", "program": "VASP 6.6.1, with our DFT code for the band edges and the permittivity, and pydefect 0.10.1 for the correction", "known_error": "Twenty-nine levels of Ti to Cu, nearly all in tetrahedral semiconductors, were 0.2 eV from measured ones on average, but both in gaps of over 3.5 eV were 0.8 too high; formation energies were 0.5 eV off for Schottky and Frenkel pairs, nearly all in halides, and a like calculation of neutral oxygen vacancies was 0.8 eV off."}, "notes": ["An electron that might trap itself beside it wasn't sought. Only the nearest neighbours are listed, so longer bonds may be left out.", "The remaining notes are on the crystal's structure and ground state.", "The gap in r²SCAN is typically 20 to 30% too narrow, by our tests."], "caution": "Some of these results are doubtful; see the notes after them.", "values": {"stable_charges": null, "transition_levels": null, "formation_energy_with_fermi_level_at_valence_band_top_eV": null, "formation_energy_with_fermi_level_in_mid_gap_eV": null}, "structure": {"cell": {"a": 4.912, "b": 6.978, "c": 8.241, "alpha": 92.39, "beta": 94.72, "gamma": 105.92}, "sites": [["Mg", "1a", 0, 0, 0], ["Mg", "1h", 0.5, 0.5, 0.5], ["S", "2i", 0.0032, 0.6427, 0.2661], ["S", "2i", 0.3689, 0.7506, 0.811], ["O", "2i", 0.0885, 0.8072, 0.1643], ["O", "2i", 0.1597, 0.3208, 0.6034], ["O", "2i", 0.159, 0.8596, 0.8199], ["O", "2i", 0.2175, 0.5245, 0.8624], ["O", "2i", 0.2308, 0.5571, 0.3155], ["O", "2i", 0.3969, 0.1894, 0.0633], ["O", "2i", 0.4464, 0.7294, 0.6469]], "relaxed_in": "r²SCAN", "starting_structure": "a calculated one from the Materials Project"}, "ground_state": {"method": "r²SCAN", "program": "our DFT code", "energy_above_hull_meV_per_atom": 0, "magnetic_order": "none"}, "notes_on_the_results": {"notes": ["Charges from +2 to −4 were calculated, in a supercell of 60 atoms whose images lie 9.6 Å apart. There, at one mean-value k-point, away from Γ, VASP relaxed 37 defect structures with PBEsol, and then, with r²SCAN, the best at each charge that the defect held. A relaxation stops, often at its first step in the second functional, once it is predicted to gain under 4 meV more in the first or 8 meV in the second, and that gain is counted. One that runs out of steps may have up to 50 meV left. The size correction (after Kumagai and Oba) uses a static permittivity of 3.8 to 5.1 by axis. Of two sites it is on the one that is lowest at a charge of 0, by 0.08 eV in PBEsol. Its other charges were started only there, and on another site its levels may differ.", "The band edges are HSE06's, by our DFT code, 7.9 eV apart. Aligned by the mean electrostatic potential, HSE06's valence-band top lies 0.87 eV below r²SCAN's, and its conduction-band bottom 0.44 eV above r²SCAN's, whose gap is 6.55 eV with the supercell's settings. Unless it is said below, a deep level stays put while those edges move, so its depth changes by that edge's shift.", "The defect's levels aren't settled, since at a charge of −2 and −3 the whole cell rearranged. Started from the same rearrangement, the perfect supercell gains nothing that matters in PBEsol, so the rearrangement is the defect's own, and reaches too far for this cell.", "The study goes on without counting those runs of the defect, so none of the numbers below is settled. That leaves no calculated state at a charge of −2 and −3, though one there may be stable. It may lie far lower, so any formation energy below may be far too high, and any charge beyond those that were calculated is a guess. As the Fermi level rises through the gap, the defect's charge goes from +1 to 0, then −1. (+1/0) lies 0.66 eV above the valence-band top and 7.20 eV below the conduction-band bottom. (0/−1) lies 5.51 eV above the valence-band top and 2.36 eV below the conduction-band bottom.", "At a charge of 0, with two unpaired electrons and 89% of the atoms' spin on one Ni, it has 6 O at 2.05 Å, where Mg had 6 O at 2.06 Å. At a charge of −1, with three unpaired electrons and 62% of the atoms' spin on one Ni, it has 6 O at 1.97 to 2.07 Å, where Mg had 6 O at 2.06 Å. At a charge of +1, with three unpaired electrons and 69% of the atoms' spin on one Ni, it has 6 O at 1.97 to 2.03 Å, where Mg had 6 O at 2.06 Å.", "Formation energy, not settled: 0.04 eV with the Fermi level in mid-gap (−0.62 eV at the valence-band top and −2.31 eV at the conduction-band bottom), under the conditions of growth that favour the defect most, with chemical potentials, counted from the elements at 0 K, of −3.34 eV for Ni and −7.89 eV for Mg, in equilibrium with solid NiS₂O₇ from our own calculations. Where the energy is below zero, the defect would form until it had moved the Fermi level.", "At a charge of −1 the defect can capture a hole from the valence-band top, which frees 5.51 eV. Its luminescence isn't settled, since its levels aren't, so these numbers are only for information. The atoms then move, by 5.7 amu^½ Å in mass-weighted distance, and give 2.86 eV to phonons, so the emission peaks at 2.65 eV. Of that relaxation, 0.31 eV is the correction for the cell's size, mostly for the ions' polarisation beyond it. The motion and its forces are only those within the cell. By the forces that set off that motion, the phonons' mean energy is 46 meV, and so the Huang–Rhys factor is 62. That makes the band 0.86 eV wide at half its height in the cold, and 1.01 eV at 300 K. The two states' parabolas cross 0.61 eV up, which is the classical barrier to capture without light. Any error in HSE06's gap passes into these energies.", "At a charge of −2, −3 and −4 at least one starting structure didn't settle, or rearranged the whole cell, and is left out. Where Ni has a partly filled d or f shell, its levels are less sure, since r²SCAN misplaces such a shell. The spin isn't settled, since with one unpaired electron the charge of +1 lies only about 0.05 eV higher than with three. At a charge of +2 a state with two unpaired electrons lay lowest in PBEsol, but had some of its charge in a band. So the one that was kept, with no unpaired electrons, may be an excited state, and that charge more stable than it seems. (+1/0) lies inside r²SCAN's own valence band, and is in the gap only if it really stays put while that edge moves to HSE06's.", "These further numbers aren't settled. States at a charge of −2 and −3 aren't counted, since the whole cell rearranged. If they are counted, then by r²SCAN's own states, at +2, +1, 0, −1, −2 and −3, (0/−2) lies 2.47 eV below the conduction-band bottom, and (−2/−3) lies 1.84 eV below the conduction-band bottom."]}, "run_times": {"this_property": ["Our DFT code, r²SCAN single point (20 atoms, 40 k-points): 12 s on 4 vCPUs (Intel Xeon 6975P-C).", "Our DFT code, HSE06 single point (20 atoms, 24 k-points): 55 s on 16 vCPUs (Intel Xeon).", "Our DFT code, r²SCAN single point with band energies (20 atoms, 72 k-points, bands at 4 k-points): 14 s on 4 vCPUs (AMD EPYC 9R45).", "Our DFT code, r²SCAN DFPT Γ-point phonons, permittivity and Born charges with their ground state (20 atoms, 40 k-points, further k-points of its own for the field's response): 4 s on one H100 GPU.", "pydefect, finite-size charge corrections, 39 runs: 2 to 4 s each on 4 vCPUs, summing to 94 s.", "Its runs, timed or not, include those on the perfect crystal, and any on an element, but not those behind its hull of competing phases."]}}